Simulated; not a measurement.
{"series": "the step H in the O vacancy → the vacancy + H on a nearby anion, in a cell of charge +1, at the O vacancy of amorphous SiO₂ in a stack of HfO₂/SiO₂ on Si(001), by its depth at interface 3, the second interface of SiO₂ with HfO₂", "what_changes": "its depth, and with it the local bonds and strain, which differ from site to site", "about": "These values are gathered from the members' own records, and the series may have further members that aren't given here. A pair of members is compared in the methods that have both. The methods disagree on it if two put it in opposite orders, each by more than any stated margin, and it's otherwise too close to tell if one is within that margin. Signs are counted likewise. A percentage is null where the mean size is within the margin. Agreement between methods doesn't show that they're right.", "quantities": [{"quantity": "the barrier from the start, in eV", "methods_and_checks": ["Plane-wave PAW DFT, with waves that fade out about a cutoff of 510 eV and end at 561, the one k-point (¼, ¼, ¼) and 0.01 eV of Gaussian smearing. A learned potential proposed each route, and r²SCAN and HSE06 each relaxed its ends and its elastic band, unless a member's note says otherwise. The other hybrids are single points on HSE06's path, and the other functionals on r²SCAN's. Each member has its own lowest route, so the partner atoms can differ, as well as what the series changes. A route has a start and an end. Each is this route's own local minimum, with the reactants or the products side by side, and their lowest form can lie well under it. Against 10 measured activation energies of H₂'s reaction with dangling bonds and of the H's loss, with zero-point terms, HSE06 was 0.35 eV off on average (16% of their size). That missed our marks, but beat predicting no change between like cases. The others' mean misses were: HISS 0.36 eV (17%), r²SCAN 0.39 eV (18%). At the Si and Ge of a channel, its barriers counted from H₂ in the gas were on average 0.33 eV too low (21%), and its energies to free an H atom 0.48 eV too high (18%). Some of the measured barriers count from H₂ dissolved in the oxide, which could move that first error by 0.1 eV (6%) either way. Those are all in Si, SiGe, SiC or SiO₂, and no other material's, passivant's or step's energy was checked."], "members": [{"member": "at a depth of 0.1 Å (O184, which was bonded to three Hf)", "HSE06": 2.1, "HISS": 2.3, "r²SCAN": 2.12}, {"member": "at a depth of 0.4 Å (O186, which was bonded to two Hf and one Si)", "HSE06": 2.01, "HISS": 2.23, "r²SCAN": 2.03}, {"member": "at a depth of 0.8 Å (O145, which was bonded to two Hf and one Si)", "note": "In r²SCAN another route's end, with the products placed otherwise, lies 0.13 eV under this one's, so the barrier from there is that much higher.", "HSE06": 1.92, "HISS": 2.15, "r²SCAN": 1.97}], "agreement": {"margin": 0.05, "all methods": {"on_each_member's_sign": {"agree": 3, "disagree": 0}, "on_each_pair's_order": {"agree": 3, "disagree": 0}}, "HISS against HSE06": {"on_each_member's_sign": {"agree": 3, "disagree": 0}, "on_each_pair's_order": {"agree": 3, "disagree": 0}, "mean_difference": 0.217, "mean_absolute_difference_as_percent_of_the_mean_size": 10.8, "mean_absolute_difference_in_changes_between_members_as_percent_of_their_mean_size": 16.7}, "r²SCAN against HSE06": {"on_each_member's_sign": {"agree": 3, "disagree": 0}, "on_each_pair's_order": {"agree": 3, "disagree": 0}, "mean_difference": 0.03, "mean_absolute_difference_as_percent_of_the_mean_size": 1.5, "mean_absolute_difference_in_changes_between_members_as_percent_of_their_mean_size": 16.7}}}, {"quantity": "the reverse barrier, in eV", "methods_and_checks": ["Plane-wave PAW DFT, with waves that fade out about a cutoff of 510 eV and end at 561, the one k-point (¼, ¼, ¼) and 0.01 eV of Gaussian smearing. A learned potential proposed each route, and r²SCAN and HSE06 each relaxed its ends and its elastic band, unless a member's note says otherwise. The other hybrids are single points on HSE06's path, and the other functionals on r²SCAN's. Each member has its own lowest route, so the partner atoms can differ, as well as what the series changes. A route has a start and an end. Each is this route's own local minimum, with the reactants or the products side by side, and their lowest form can lie well under it. Against 10 measured activation energies of H₂'s reaction with dangling bonds and of the H's loss, with zero-point terms, HSE06 was 0.35 eV off on average (16% of their size). That missed our marks, but beat predicting no change between like cases. The others' mean misses were: HISS 0.36 eV (17%), r²SCAN 0.39 eV (18%). At the Si and Ge of a channel, its barriers counted from H₂ in the gas were on average 0.33 eV too low (21%), and its energies to free an H atom 0.48 eV too high (18%). Some of the measured barriers count from H₂ dissolved in the oxide, which could move that first error by 0.1 eV (6%) either way. Those are all in Si, SiGe, SiC or SiO₂, and no other material's, passivant's or step's energy was checked."], "members": [{"member": "at a depth of 0.1 Å (O184, which was bonded to three Hf)", "HSE06": 0.2, "HISS": 0.27, "r²SCAN": 0.14}, {"member": "at a depth of 0.4 Å (O186, which was bonded to two Hf and one Si)", "HSE06": 0.97, "HISS": 1.04, "r²SCAN": 0.87}, {"member": "at a depth of 0.8 Å (O145, which was bonded to two Hf and one Si)", "note": "In r²SCAN another route's end, with the products placed otherwise, lies 0.13 eV under this one's, so the barrier from there is that much higher.", "HSE06": 0.36, "HISS": 0.42, "r²SCAN": 0.31}], "agreement": {"margin": 0.05, "all methods": {"on_each_member's_sign": {"agree": 3, "disagree": 0}, "on_each_pair's_order": {"agree": 3, "disagree": 0}}, "HISS against HSE06": {"on_each_member's_sign": {"agree": 3, "disagree": 0}, "on_each_pair's_order": {"agree": 3, "disagree": 0}, "mean_difference": 0.0667, "mean_absolute_difference_as_percent_of_the_mean_size": 13.1, "mean_absolute_difference_in_changes_between_members_as_percent_of_their_mean_size": 1.3}, "r²SCAN against HSE06": {"on_each_member's_sign": {"agree": 3, "disagree": 0}, "on_each_pair's_order": {"agree": 3, "disagree": 0}, "mean_difference": -0.07, "mean_absolute_difference_as_percent_of_the_mean_size": 13.7, "mean_absolute_difference_in_changes_between_members_as_percent_of_their_mean_size": 6.5}}}, {"quantity": "the reaction energy, in eV", "methods_and_checks": ["Plane-wave PAW DFT, with waves that fade out about a cutoff of 510 eV and end at 561, the one k-point (¼, ¼, ¼) and 0.01 eV of Gaussian smearing. A learned potential proposed each route, and r²SCAN and HSE06 each relaxed its ends and its elastic band, unless a member's note says otherwise. The other hybrids are single points on HSE06's path, and the other functionals on r²SCAN's. Each member has its own lowest route, so the partner atoms can differ, as well as what the series changes. A route has a start and an end. Each is this route's own local minimum, with the reactants or the products side by side, and their lowest form can lie well under it. Against 10 measured activation energies of H₂'s reaction with dangling bonds and of the H's loss, with zero-point terms, HSE06 was 0.35 eV off on average (16% of their size). That missed our marks, but beat predicting no change between like cases. The others' mean misses were: HISS 0.36 eV (17%), r²SCAN 0.39 eV (18%). At the Si and Ge of a channel, its barriers counted from H₂ in the gas were on average 0.33 eV too low (21%), and its energies to free an H atom 0.48 eV too high (18%). Some of the measured barriers count from H₂ dissolved in the oxide, which could move that first error by 0.1 eV (6%) either way. Those are all in Si, SiGe, SiC or SiO₂, and no other material's, passivant's or step's energy was checked."], "members": [{"member": "at a depth of 0.1 Å (O184, which was bonded to three Hf)", "HSE06": 1.9, "HISS": 2.03, "r²SCAN": 1.98}, {"member": "at a depth of 0.4 Å (O186, which was bonded to two Hf and one Si)", "HSE06": 1.04, "HISS": 1.19, "r²SCAN": 1.16}, {"member": "at a depth of 0.8 Å (O145, which was bonded to two Hf and one Si)", "note": "In r²SCAN another route's end, with the products placed otherwise, lies 0.13 eV under this one's, so the barrier from there is that much higher.", "HSE06": 1.57, "HISS": 1.73, "r²SCAN": 1.66}], "agreement": {"margin": 0.05, "all methods": {"on_each_member's_sign": {"agree": 3, "disagree": 0}, "on_each_pair's_order": {"agree": 3, "disagree": 0}}, "HISS against HSE06": {"on_each_member's_sign": {"agree": 3, "disagree": 0}, "on_each_pair's_order": {"agree": 3, "disagree": 0}, "mean_difference": 0.147, "mean_absolute_difference_as_percent_of_the_mean_size": 9.8, "mean_absolute_difference_in_changes_between_members_as_percent_of_their_mean_size": 3.5}, "r²SCAN against HSE06": {"on_each_member's_sign": {"agree": 3, "disagree": 0}, "on_each_pair's_order": {"agree": 3, "disagree": 0}, "mean_difference": 0.0967, "mean_absolute_difference_as_percent_of_the_mean_size": 6.4, "mean_absolute_difference_in_changes_between_members_as_percent_of_their_mean_size": 4.7}}}]}